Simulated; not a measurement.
{"formula": "Sr2Cu2O5", "space_group": "Pbam", "property": "surface energy and work function", "of": {"face": "(1 1 0)", "termination": "O, with Cu at 0.08 Å beneath it as cut"}, "method": {"name": "r²SCAN on a slab", "program": "dft", "known_error": "In our r²SCAN tests, work functions were 0.2 eV too low on average and up to 0.7 (37 faces of 16 crystals), and five elements' mean surface energies within 21% of measurement; compounds' are untested."}, "notes": ["The surface stress is rough: in our test on one face of a metal, it went from 0.8 to 1.9 N/m with the mesh and the thickness.", "The cut breaks 22.2 Sr–O (2.60 to 2.92 Å) and 4.4 Cu–O (1.84 Å) bonds per nm², for the two new faces together.", "The slab is bare and stoichiometric. A learned potential (PET-OMat) chose its cut and starting positions, from which r²SCAN relaxed it. A reconstruction may have been missed, and no other thickness was tried."], "caution": "The crystal's structure or ground state is in some doubt; see the notes after the results.", "structure": {"cell": {"a": 5.481, "b": 10.898, "c": 3.695}, "sites": [["Sr", "4g", 0.2168, 0.1348, 0], ["Cu", "4h", 0.2436, 0.3783, 0.5], ["O", "2b", 0, 0, 0.5], ["O", "4g", 0.2022, 0.4027, 0], ["O", "4h", 0.0105, 0.732, 0.5]], "relaxed_in": "r²SCAN", "starting_structure": "a calculated one from the Materials Project", "slab": {"atoms": 54, "thickness_A": 14.7, "surface_cell": {"a": 3.69, "b": 12.2, "gamma": 90.0}}}, "values": {"surface_energy_J_per_m2": 1.21, "work_function_eV": 4.77, "tensile_surface_stress_averaged_over_directions_N_per_m": 1.0, "outer_atoms_move_out_from_slab_middle_A": {"O": 0.09}}, "ground_state": {"method": "r²SCAN", "program": "dft", "energy_above_hull_meV_per_atom": 55, "magnetic_order": "none"}, "notes_on_the_results": {"notes": ["The remaining notes are on the crystal's structure and ground state.", "Learned potentials relaxed some other structures of this formula and put them higher, and DFT didn't calculate them, so one may still be lower.", "By the formula's charges, there are holes on its Cu or its anions, which r²SCAN may spread too far. So the real crystal may have moments or a gap, as most other salts with such holes do in our calculations."]}, "run_times": {"this_property": ["The learned potential PET-OMat, first guess at the structure, which DFT may not use (18 atoms): 7 s on 4 vCPUs (AMD EPYC).", "The learned potential PET-OMat, screening and relaxations of candidate slabs, 3 runs (at most 112 atoms): from 84 s (1 face) to 5.1 min (12 faces) on 16 vCPUs, summing to 8.9 min.", "r²SCAN relaxation in a fixed cell, 4 runs (cell with vacuum): from 24 s (18 atoms, 70 k-points, 5 steps) to 88 s (72 atoms, 25 k-points, 6 steps) on 16 vCPUs (AMD EPYC), summing to 3.2 min.", "r²SCAN single point, 8 runs: from 25 s (18 atoms, 900 k-points) to 2.0 min (72 atoms, 64 k-points, cell with vacuum) on 16 vCPUs (AMD EPYC), summing to 6.5 min.", "Together these used 5.0 vCPU-hours.", "These runs were for 4 cuts of its faces together."]}}